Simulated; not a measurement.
{"formula": "BSeF", "space_group": "P3m1", "property": "band gap under pressure", "method": {"name": "r²SCAN+rVV10, from cells of slightly less and more volume with the shape and atoms relaxed, at 0 K", "program": "dft", "known_error": "In our tests of r²SCAN on nine mostly stiff crystals without moments, the gap's dE/d ln V was on average 1.0 eV from the measured one and its dE/dP 7 meV per GPa, though a soft crystal's error per GPa can be many times that."}, "notes": ["Its molecules, chains or layers are only weakly bound to one another, so the modulus, and any slope per GPa, is rough.", "The remaining notes are on the crystal's structure and ground state.", "The gap in r²SCAN+rVV10 is typically 20 to 30% too narrow, by our tests."], "caution": "Some of these results are doubtful; see the notes after them.", "values": {"gap_slope_with_pressure_meV_per_GPa": 1.7, "gap_slope_with_log_volume_eV": -0.04, "least_direct_gap_slope_with_log_volume_eV": -1.42, "hydrostatic_bulk_modulus_GPa": 24.4}, "structure": {"cell": {"a": 3.276, "c": 5.102}, "sites": [["B", "1a", 0, 0, 0], ["Se", "1b", "1/3", "2/3", 0.1802], ["F", "1a", 0, 0, 0.7373]], "relaxed_in": "r²SCAN+rVV10", "starting_structure": "a calculated one from the Alexandria database"}, "ground_state": {"method": "r²SCAN+rVV10", "program": "dft", "energy_above_hull_meV_per_atom": 29, "band_gap_eV": 3.45, "magnetic_order": "none"}, "notes_on_the_results": {"notes": ["With 2% less and more volume (steps of 0.02 in ln V), and the shape and atoms relaxed, the pressure changes by +0.55 and −0.43 GPa, which is a bulk modulus of 24.4 GPa. Each 1% of volume changes a by 0.11% and c by 0.79%.", "The r²SCAN+rVV10 gap changes by +1 meV when squeezed and by 0 meV when stretched, so dE/d ln V is −0.04 eV and dE/dP is 1.7 meV per GPa.", "The least direct gap changes by +27 meV when squeezed and by −30 meV when stretched, so its dE/d ln V is −1.42 eV and its dE/dP is 58.1 meV per GPa.", "A slope of under 1 eV in the volume is within the method's error, so even its sign is unsure."]}, "run_times": {"this_property": ["r²SCAN+rVV10 relaxation in a fixed cell, 5 runs (3 atoms, 972 k-points): from 17 s (1 step) to 43 s (4 steps) on 4 vCPUs (Intel Xeon), summing to 2.2 min.", "r²SCAN+rVV10 single point with band energies, 3 runs (3 atoms, 240 k-points, bands at 71 k-points): 9 to 10 s each on 4 vCPUs (Intel Xeon), summing to 28 s.", "Together these used 11 vCPU-minutes."]}}